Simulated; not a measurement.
{"formula": "Co2SiO4", "space_group": "Pnma", "property": "sound speeds, the Debye temperature, and rough estimates of the thermal conductivity", "method": {"name": "Christoffel's equation for sound, starting from the crystal as relaxed in optB86b-vdW", "program": "VASP 6.6.1", "in_general": "The elastic constants, from strained cells in the ground state's own method, give the speeds and the Debye temperature. Cahill's model gives the conductivity of a glass, and Slack's formula a rough one for the crystal, with no scattering calculated and the anharmonicity guessed from Poisson's ratio. In our test on 51 measured crystals, with r²SCAN's elastic constants, Slack's was typically off by a factor of 2.6, either way. The ground state's own program gives the stresses. Our own scripts fit the elastic constants to them, and apply the published formulas.", "caveats": ["The ground state's runs didn't search the filling of the open d or f shell, so a state of lower energy, perhaps with a gap, may have been missed."]}, "structure": {"cell": {"a": 10.021, "b": 5.91, "c": 4.852}, "sites": [["Co", "4a", 0, 0, 0], ["Co", "4c", 0.2311, 0.25, 0.4938], ["Si", "4c", 0.407, 0.25, 0.927], ["O", "4c", 0.0598, 0.25, 0.7125], ["O", "4c", 0.4078, 0.25, 0.265], ["O", "8d", 0.1634, 0.5276, 0.2783]], "relaxed_in": "optB86b-vdW", "starting_structure": "a measured one from the Crystallography Open Database"}, "values": {"longitudinal_sound_speed_of_a_polycrystal_in_km/s": null, "shear_sound_speed_of_a_polycrystal_in_km/s": null, "Debye_mean_of_the_sound_speeds_in_km/s": null, "highest_sound_speed_in_any_direction_in_km/s": null, "lowest_sound_speed_in_any_direction_in_km/s": null, "acoustic_impedance_of_a_polycrystal_in_MRayl": null, "Debye_temperature_from_the_elastic_constants_in_K": null, "least_lattice_thermal_conductivity_at_300_K_by_Cahill's_model_in_W/(m_K)": null, "lattice_thermal_conductivity_at_300_K_by_Slack's_formula_in_W/(m_K)": null}, "notes_on_the_results": {"notes": ["Sound, from the elastic constants by VASP's optB86b-vdW: not settled, since a strained cell's calculation failed."]}, "run_times": {"this_calculation": ["The learned potential PET-OMat, finite-difference Hessian to precondition DFT's relaxation, 4 runs (28 atoms): 16 to 17 s each on 4 vCPUs (AMD EPYC), summing to 67 s.", "VASP, optB86b-vdW relaxation in a fixed cell for the elastic constants, 3 runs (28 atoms, 720 k-points, spin-polarised): from 6.5 h (4 steps) to 7.0 h (5 steps) on 32 vCPUs (AMD EPYC), summing to 20 h.", "VASP, optB86b-vdW relaxation in a fixed cell for the elastic constants, unfinished (28 atoms, 720 k-points, spin-polarised): 10 h on 32 vCPUs (AMD EPYC).", "Together these used 963 vCPU-hours."]}}